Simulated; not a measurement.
{"formula": "LaMgSi2", "space_group": "I4_1/amd", "property": "Seebeck coefficient against doping and temperature", "of": {"carriers": "electrons"}, "method": {"name": "Boltzmann equation at a constant relaxation time, on r²SCAN's bands with spin–orbit coupling", "program": "The DFT code and BoltzTraP2 26.3.1", "known_error": "In our tests on six undoped semimetals at 300 K, it had the wrong sign in four, and missed the measured coefficients by 9 to 177 μV/K. In later tests with the DFT code on ScAs and WSi₂, whose bands overlap by over 1 eV, it had the right signs, and missed their small coefficients by up to 7 μV/K. Our only test on a doped crystal whose bands overlap by over 0.1 eV in r²SCAN was Cu₃SbSe₄, which is really a semiconductor, and there it missed measured coefficients by up to 340 μV/K."}, "notes": ["Each mass is that of one parabolic band with as many electrons and the same conductivity or Seebeck coefficient. Those are of the electrons alone, and count the undoped crystal's own among them.", "The values without an axis are for grains of all orientations side by side.", "While one sign of carrier conducts, the coefficient depends on how the relaxation time changes with energy, and not on its length. The second set of values has scattering in proportion to the density of states, which in doped crystals missed measurements by more, nearly always falling short, and sometimes had the wrong sign. Among undoped semimetals it had the measured sign in CoSi, NbP, NbAs, TaAs and ScAs, but on r²SCAN's bands not in Fe₂VAl.", "Doping only moves the Fermi level in the static crystal's bands, which is crude at 10²¹ per cm³. Phonon drag and polarons are left out, and whether the crystal can be so doped or so heated isn't calculated."], "caution": "Some of these results are doubtful; see the notes after them.", "structure": {"origin_choice": 2, "cell": {"a": 4.331, "c": 36.938}, "sites": [["La", "8e", 0, 0.25, 0.2982], ["Mg", "8e", 0, 0.25, 0.125], ["Si", "8e", 0, 0.25, 0.7641], ["Si", "8e", 0, 0.25, 0.8271]], "relaxed_in": "r²SCAN", "starting_structure": "a calculated one from the Materials Project"}, "values": {"seebeck_coefficient_microvolt_per_K": null}, "ground_state": {"method": "r²SCAN", "program": "dft", "energy_above_hull_meV_per_atom": 0, "magnetic_order": "none"}, "notes_on_the_results": {"notes": ["The interpolation misses further points by about 12 meV, which is more than our check allows. So the figures are only a guide, and aren't counted as this crystal's values.", "The undoped crystal's own electrons and holes change the coefficient by 10 μV/K or more up to 10²¹ per cm³ at 300 K, up to 10²¹ at 600 K and up to 10²¹ at 900 K, and the second set's often at heavier doping and lower temperature too. Those values, of which some even have their sign reversed, hang on the overlap, and on giving electrons and holes the same relaxation time. r²SCAN can close a real gap.", "The bands have an overlap of 1.01 eV, against an overlap of 0.81 eV without spin–orbit coupling. A narrow gap or an overlap can change much with the method, and these results with it. r²SCAN puts empty f bands too low and filled ones too high, so these results would be unreliable if the narrow f bands of La lay near a band edge, which this calculation doesn't tell.", "Within 0.3 eV of their bottom, the conduction bands have minima at Γ (one valley) and at a point near k = (0.11, 0.11, 0) (4 valleys, 0.28 eV higher). Here k is in the reciprocal axes of the conventional cell. Valleys with a barrier of under 15 meV between them count as one.", "BoltzTraP2 interpolated the bands from 634 k-points that symmetry leaves distinct, and misses further points in and around the overlap by about 12 meV.", "If the real crystal has a gap, even HSE06 may leave it too narrow or closed, since the structure was relaxed without one, which can move the bonds that set it.", "The undoped values hang on the overlap, and the coefficient above all on the assumption that electrons and holes have the same relaxation time.", "The highest power factor is sought among the dopings of 10¹⁷ to 10²¹ per cm³ that give the coefficient the carriers' own sign, and leave the Fermi level within 0.5 eV of the overlap. At 300, 600 and 900 K it is still rising at one of those limits. At 300, 600 and 900 K its coefficient is under 100 μV/K in size, so the carriers' own conduction of heat would leave a poor thermoelectric."]}, "run_times": {"this_property": ["r²SCAN+SOC single point with band energies, 4 runs (16 atoms, 200 k-points): from 28 s (bands at 21 k-points) to 2.5 min (bands at 255 k-points) on 16 vCPUs (AMD EPYC), summing to 6.5 min.", "BoltzTraP2, band interpolation and Boltzmann transport (16 atoms, 20 bands, 634 irreducible k-points): 11 s on 4 vCPUs (Intel Xeon).", "BoltzTraP2, band interpolation and search for valleys (16 atoms, 20 bands, 634 irreducible k-points): 8 s on 4 vCPUs (Intel Xeon).", "Together these used 1.8 vCPU-hours."]}}